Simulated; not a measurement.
{"material": "amorphous Si₀.₈Ta₀.₂O₁.₂₈N₀.₅₅ on GaN", "family": "amorphous insulators on GaN and silicon carbide", "design": {"channel": "GaN", "host": "Si", "guest": "Ta", "share": 0.2, "nitrogen": 0.3}, "what": "one periodic stack of amorphous Si₀.₈Ta₀.₂O₁.₂₈N₀.₅₅ and GaN(0001), with two interfaces", "formula": "Ga120Ta9H18N147O63Si36", "method": "Quenched from the melt with the learned potential PET-MAD, and partly relaxed in r²SCAN with the channel's inner planes held. The barriers use this stack's line-up, HSE06 edges for the channel, and dielectric-dependent PBE0 edges for the vibrating glass. The channel is two mirrored halves, whose backs are capped with hydrogen and face each other across a gap.", "check_against_measurements": {"summary": "Barriers for holes were compared with 18 photoemission values from three groups, mostly of simple oxides on GaN. A change of insulator within one group's values was 0.63 eV off, against 1.03 eV for predicting no change, but among the metal oxides alone it was hardly better than predicting no change. Barriers for electrons failed the same check (1.6 eV off, no better than no change), and oxynitrides, the interface's own dipole and the other properties are unchecked.", "properties": {"barrier for holes": {"bar": "missed, with an error in a change of 0.63 eV, where 0.5 was allowed and predicting no change gives 1.03", "least_change_taken_as_resolved": "0.65 eV"}}, "failed": {"barrier for electrons": "an error in a change of 1.63 eV, against a bar of 0.50 and 1.60 for predicting no change"}}, "known_limit": "Against 12 measured cases on GaN and SiC, ten of this method's conduction edges were within about 0.8 eV, as often high as low. MgO's was about 3 eV too low, and that of an oxide of Al and Ti 1.5 eV too high. So a change in the barrier for electrons between insulators was no better than predicting none.", "caveats": ["By our own rule, a cell is partly crystallised if its cations' strongest Bragg peak is over half a perfect crystal's. Glassy ones have 0.15 to 0.4 of it, and some lie between.", "The hybrid's gaps of these glasses can miss those of real films by about 2 eV either way. Silica's is 9.9 eV against a measured 8.9 (Afanas'ev and Stesmans, 2000), and MgO's barriers on GaN are 2.3 eV for holes and 0.1 for electrons, against a measured 1.2 and 2.8 (Supardan and colleagues, 2019)."], "against_photoemission": "This very pair wasn't compared. In the check's SiO₂ on GaN, the barrier for holes is within 0.1 eV of the median of 2 series of measurements (whose values span 1.2 eV). Nitrogen moves the valence edge, and this design may miss by another amount.", "quench_ps": 13.8, "partly_crystallised": false, "strongest_bragg_peak_of_the_cations": 0.208, "barriers_ev": {"electrons": 2.467, "holes": 0.325}, "r2scan_gap_at_one_k_point_ev": 0.04, "largest_force_left_ev_angstrom": 0.111, "structure_from_learned_potential": {"lattice_angstrom": [[9.567, 5.524, 0.0], [-9.567, 5.524, 0.0], [0.0, 0.0, 47.719]], "sites_fractional": [["Ga", 0.9941, 0.4841, 0.5865], ["Ga", 0.1567, 0.8249, 0.5896], ["Ga", 0.0001, 0.0014, 0.5865], ["Ga", 0.1723, 0.3325, 0.5847], ["Ga", 0.3382, 0.6579, 0.5892], ["Ga", 0.3324, 0.1581, 0.5897], ["Ga", 0.5049, 0.4988, 0.5875], ["Ga", 0.6699, 0.8456, 0.5882], ["Ga", 0.5001, 0.0013, 0.5881], ["Ga", 0.661, 0.3412, 0.5846], ["Ga", 0.8312, 0.6718, 0.5876], ["Ga", 0.8442, 0.185, 0.5857], ["N", 0.1656, 0.6583, 0.578], ["N", 0.3286, 0.9902, 0.5758], ["N", 0.1716, 0.1633, 0.5747], ["N", 0.3406, 0.4976, 0.5732], ["N", 0.4973, 0.8343, 0.5754], ["N", 0.4912, 0.3251, 0.5732], ["N", 0.6669, 0.6751, 0.5753], ["N", 0.8362, 0.0113, 0.5745], ["N", 0.6669, 0.1724, 0.5761], ["N", 0.8339, 0.5035, 0.576], ["N", 0.9968, 0.8308, 0.5733], ["N", 0.01, 0.335, 0.5698], ["Ga", 0.1675, 0.6661, 0.5346], ["Ga", 0.3322, 0.9987, 0.5341], ["Ga", 0.1678, 0.166, 0.5335], ["Ga", 0.3344, 0.4999, 0.5329], ["Ga", 0.4993, 0.8331, 0.5338], ["Ga", 0.4973, 0.3318, 0.5326], ["Ga", 0.6665, 0.6681, 0.5337], ["Ga", 0.8341, 0.0013, 0.5333], ["Ga", 0.6664, 0.1665, 0.5332], ["Ga", 0.8342, 0.5015, 0.5331], ["Ga", 0.9999, 0.833, 0.533], ["Ga", 0.0013, 0.3334, 0.5308], ["N", 0.0, 0.5, 0.5201], ["N", 0.1667, 0.8333, 0.5201], ["N", 0.0, 0.0, 0.5201], ["N", 0.1667, 0.3333, 0.5201], ["N", 0.3333, 0.6667, 0.5201], ["N", 0.3333, 0.1667, 0.5201], ["N", 0.5, 0.5, 0.5201], ["N", 0.6667, 0.8333, 0.5201], ["N", 0.5, 0.0, 0.5201], ["N", 0.6667, 0.3333, 0.5201], ["N", 0.8333, 0.6667, 0.5201], ["N", 0.8333, 0.1667, 0.5201], ["Ga", 0.0, 0.5, 0.4791], ["Ga", 0.1667, 0.8333, 0.4791], ["Ga", 0.0, 0.0, 0.4791], ["Ga", 0.1667, 0.3333, 0.4791], ["Ga", 0.3333, 0.6667, 0.4791], ["Ga", 0.3333, 0.1667, 0.4791], ["Ga", 0.5, 0.5, 0.4791], ["Ga", 0.6667, 0.8333, 0.4791], ["Ga", 0.5, 0.0, 0.4791], ["Ga", 0.6667, 0.3333, 0.4791], ["Ga", 0.8333, 0.6667, 0.4791], ["Ga", 0.8333, 0.1667, 0.4791], ["N", 0.1667, 0.6667, 0.4657], ["N", 0.3333, 1.0, 0.4657], ["N", 0.1667, 0.1667, 0.4657], ["N", 0.3333, 0.5, 0.4657], ["N", 0.5, 0.8333, 0.4657], ["N", 0.5, 0.3333, 0.4657], ["N", 0.6667, 0.6667, 0.4657], ["N", 0.8333, 1.0, 0.4657], ["N", 0.6667, 0.1667, 0.4657], ["N", 0.8333, 0.5, 0.4657], ["N", 0.0, 0.8333, 0.4657], ["N", 1.0, 0.3333, 0.4657], ["Ga", 0.1667, 0.6667, 0.4247], ["Ga", 0.3333, 1.0, 0.4247], ["Ga", 0.1667, 0.1667, 0.4247], ["Ga", 0.3333, 0.5, 0.4247], ["Ga", 0.5, 0.8333, 0.4247], ["Ga", 0.5, 0.3333, 0.4247], ["Ga", 0.6667, 0.6667, 0.4247], ["Ga", 0.8333, 1.0, 0.4247], ["Ga", 0.6667, 0.1667, 0.4247], ["Ga", 0.8333, 0.5, 0.4247], ["Ga", 0.0, 0.8333, 0.4247], ["Ga", 1.0, 0.3333, 0.4247], ["N", 0.0, 0.5, 0.4113], ["N", 0.1667, 0.8333, 0.4113], ["N", 0.0, 0.0, 0.4113], ["N", 0.1667, 0.3333, 0.4113], ["N", 0.3333, 0.6667, 0.4113], ["N", 0.3333, 0.1667, 0.4113], ["N", 0.5, 0.5, 0.4113], ["N", 0.6667, 0.8333, 0.4113], ["N", 0.5, 0.0, 0.4113], ["N", 0.6667, 0.3333, 0.4113], ["N", 0.8333, 0.6667, 0.4113], ["N", 0.8333, 0.1667, 0.4113], ["Ga", 0.0, 0.5, 0.3703], ["Ga", 0.1667, 0.8333, 0.3703], ["Ga", 0.0, 0.0, 0.3703], ["Ga", 0.1667, 0.3333, 0.3703], ["Ga", 0.3333, 0.6667, 0.3703], ["Ga", 0.3333, 0.1667, 0.3703], ["Ga", 0.5, 0.5, 0.3703], ["Ga", 0.6667, 0.8333, 0.3703], ["Ga", 0.5, 0.0, 0.3703], ["Ga", 0.6667, 0.3333, 0.3703], ["Ga", 0.8333, 0.6667, 0.3703], ["Ga", 0.8333, 0.1667, 0.3703], ["N", 0.1667, 0.6667, 0.3569], ["N", 0.3333, 1.0, 0.3569], ["N", 0.1667, 0.1667, 0.3569], ["N", 0.3333, 0.5, 0.3569], ["N", 0.5, 0.8333, 0.3569], ["N", 0.5, 0.3333, 0.3569], ["N", 0.6667, 0.6667, 0.3569], ["N", 0.8333, 1.0, 0.3569], ["N", 0.6667, 0.1667, 0.3569], ["N", 0.8333, 0.5, 0.3569], ["N", 0.0, 0.8333, 0.3569], ["N", 1.0, 0.3333, 0.3569], ["H", 0.3333, 1.0, 0.3355], ["H", 0.1667, 0.1667, 0.3355], ["H", 0.3333, 0.5, 0.3355], ["H", 0.5, 0.8333, 0.3355], ["H", 0.6667, 0.6667, 0.3355], ["H", 0.6667, 0.1667, 0.3355], ["H", 0.8333, 0.5, 0.3355], ["H", 0.0, 0.8333, 0.3355], ["H", 1.0, 0.3333, 0.3355], ["Ga", 0.0125, 0.5036, 1.0], ["Ga", 0.1636, 0.8316, 0.0022], ["Ga", 0.0055, 0.004, 0.0006], ["Ga", 0.1743, 0.3354, 0.9994], ["Ga", 0.3384, 0.6724, 0.0042], ["Ga", 0.35, 0.1821, 0.0009], ["Ga", 0.5091, 0.5085, 0.0031], ["Ga", 0.6707, 0.8359, 0.0041], ["Ga", 0.4995, 0.0001, 0.9972], ["Ga", 0.679, 0.3381, 0.0011], ["Ga", 0.8357, 0.6689, 0.9996], ["Ga", 0.8312, 0.1644, 0.0031], ["N", 0.1683, 0.6695, 0.0158], ["N", 0.3347, 0.0018, 0.0115], ["N", 0.1754, 0.1712, 0.0127], ["N", 0.3349, 0.5014, 0.0139], ["N", 0.5079, 0.8426, 0.014], ["N", 0.5165, 0.3449, 0.0156], ["N", 0.6746, 0.6727, 0.0152], ["N", 0.8384, 0.0028, 0.0147], ["N", 0.6646, 0.1655, 0.0135], ["N", 0.8443, 0.5053, 0.0123], ["N", 0.0008, 0.8358, 0.0135], ["N", 0.004, 0.3307, 0.0119], ["Ga", 0.166, 0.6667, 0.0559], ["Ga", 0.3342, 0.0003, 0.054], ["Ga", 0.168, 0.1673, 0.0544], ["Ga", 0.333, 0.4994, 0.0552], ["Ga", 0.5014, 0.8358, 0.0552], ["Ga", 0.5022, 0.3346, 0.0557], ["Ga", 0.668, 0.667, 0.0557], ["Ga", 0.8344, 0.0003, 0.0556], ["Ga", 0.6652, 0.166, 0.0549], ["Ga", 0.8347, 0.501, 0.0543], ["Ga", 0.9997, 0.8334, 0.0548], ["Ga", 0.0011, 0.3335, 0.0545], ["N", 0.0, 0.5, 0.0678], ["N", 0.1667, 0.8333, 0.0678], ["N", 0.0, 0.0, 0.0678], ["N", 0.1667, 0.3333, 0.0678], ["N", 0.3333, 0.6667, 0.0678], ["N", 0.3333, 0.1667, 0.0678], ["N", 0.5, 0.5, 0.0678], ["N", 0.6667, 0.8333, 0.0678], ["N", 0.5, 0.0, 0.0678], ["N", 0.6667, 0.3333, 0.0678], ["N", 0.8333, 0.6667, 0.0678], ["N", 0.8333, 0.1667, 0.0678], ["Ga", 0.0, 0.5, 0.1089], ["Ga", 0.1667, 0.8333, 0.1089], ["Ga", 0.0, 0.0, 0.1089], ["Ga", 0.1667, 0.3333, 0.1089], ["Ga", 0.3333, 0.6667, 0.1089], ["Ga", 0.3333, 0.1667, 0.1089], ["Ga", 0.5, 0.5, 0.1089], ["Ga", 0.6667, 0.8333, 0.1089], ["Ga", 0.5, 0.0, 0.1089], ["Ga", 0.6667, 0.3333, 0.1089], ["Ga", 0.8333, 0.6667, 0.1089], ["Ga", 0.8333, 0.1667, 0.1089], ["N", 0.1667, 0.6667, 0.1223], ["N", 0.3333, 1.0, 0.1223], ["N", 0.1667, 0.1667, 0.1223], ["N", 0.3333, 0.5, 0.1223], ["N", 0.5, 0.8333, 0.1223], ["N", 0.5, 0.3333, 0.1223], ["N", 0.6667, 0.6667, 0.1223], ["N", 0.8333, 1.0, 0.1223], ["N", 0.6667, 0.1667, 0.1223], ["N", 0.8333, 0.5, 0.1223], ["N", 0.0, 0.8333, 0.1223], ["N", 1.0, 0.3333, 0.1223], ["Ga", 0.1667, 0.6667, 0.1633], ["Ga", 0.3333, 1.0, 0.1633], ["Ga", 0.1667, 0.1667, 0.1633], ["Ga", 0.3333, 0.5, 0.1633], ["Ga", 0.5, 0.8333, 0.1633], ["Ga", 0.5, 0.3333, 0.1633], ["Ga", 0.6667, 0.6667, 0.1633], ["Ga", 0.8333, 1.0, 0.1633], ["Ga", 0.6667, 0.1667, 0.1633], ["Ga", 0.8333, 0.5, 0.1633], ["Ga", 0.0, 0.8333, 0.1633], ["Ga", 1.0, 0.3333, 0.1633], ["N", 0.0, 0.5, 0.1767], ["N", 0.1667, 0.8333, 0.1767], ["N", 0.0, 0.0, 0.1767], ["N", 0.1667, 0.3333, 0.1767], ["N", 0.3333, 0.6667, 0.1767], ["N", 0.3333, 0.1667, 0.1767], ["N", 0.5, 0.5, 0.1767], ["N", 0.6667, 0.8333, 0.1767], ["N", 0.5, 0.0, 0.1767], ["N", 0.6667, 0.3333, 0.1767], ["N", 0.8333, 0.6667, 0.1767], ["N", 0.8333, 0.1667, 0.1767], ["Ga", 0.0, 0.5, 0.2177], ["Ga", 0.1667, 0.8333, 0.2177], ["Ga", 0.0, 0.0, 0.2177], ["Ga", 0.1667, 0.3333, 0.2177], ["Ga", 0.3333, 0.6667, 0.2177], ["Ga", 0.3333, 0.1667, 0.2177], ["Ga", 0.5, 0.5, 0.2177], ["Ga", 0.6667, 0.8333, 0.2177], ["Ga", 0.5, 0.0, 0.2177], ["Ga", 0.6667, 0.3333, 0.2177], ["Ga", 0.8333, 0.6667, 0.2177], ["Ga", 0.8333, 0.1667, 0.2177], ["N", 0.1667, 0.6667, 0.2311], ["N", 0.3333, 1.0, 0.2311], ["N", 0.1667, 0.1667, 0.2311], ["N", 0.3333, 0.5, 0.2311], ["N", 0.5, 0.8333, 0.2311], ["N", 0.5, 0.3333, 0.2311], ["N", 0.6667, 0.6667, 0.2311], ["N", 0.8333, 1.0, 0.2311], ["N", 0.6667, 0.1667, 0.2311], ["N", 0.8333, 0.5, 0.2311], ["N", 0.0, 0.8333, 0.2311], ["N", 1.0, 0.3333, 0.2311], ["H", 0.3333, 1.0, 0.2525], ["H", 0.1667, 0.1667, 0.2525], ["H", 0.3333, 0.5, 0.2525], ["H", 0.5, 0.8333, 0.2525], ["H", 0.6667, 0.6667, 0.2525], ["H", 0.6667, 0.1667, 0.2525], ["H", 0.8333, 0.5, 0.2525], ["H", 0.0, 0.8333, 0.2525], ["H", 1.0, 0.3333, 0.2525], ["Si", 0.0805, 0.9951, 0.9363], ["Si", 0.6913, 0.3545, 0.6829], ["O", 0.6414, 0.6794, 0.9162], ["O", 0.6947, 0.3661, 0.7169], ["O", 0.9887, 0.4306, 0.8135], ["Ta", 0.4209, 0.9263, 0.9041], ["Si", 0.5134, 0.3604, 0.7961], ["Si", 0.2007, 0.6841, 0.9505], ["O", 0.9058, 0.3348, 0.6165], ["Si", 0.9541, 0.7056, 0.9397], ["Si", 0.9643, 0.3144, 0.7322], ["N", 0.003, 0.8426, 0.917], ["Si", 0.7715, 0.9797, 0.885], ["Si", 0.6734, 0.5716, 0.6449], ["O", 0.955, 0.2047, 0.658], ["O", 0.5717, 0.3094, 0.8225], ["O", 0.2284, 0.3355, 0.9582], ["O", 0.5315, 0.0318, 0.6306], ["O", 0.6935, 0.0424, 0.6726], ["O", 0.125, 0.9179, 0.8653], ["N", 0.0709, 0.2959, 0.755], ["Ta", 0.6659, 0.9403, 0.7857], ["Si", 0.1459, 0.9437, 0.7539], ["Si", 0.6013, 0.9411, 0.6475], ["Si", 0.032, 0.607, 0.7266], ["O", 0.5461, 0.2291, 0.6698], ["O", 0.8247, 0.1053, 0.8009], ["O", 0.7152, 0.4966, 0.6686], ["Si", 0.662, 0.6687, 0.9494], ["O", 0.5782, 0.1484, 0.8635], ["Ta", 0.2964, 0.6528, 0.8559], ["N", 0.8771, 0.6027, 0.8096], ["Ta", 0.7889, 0.4983, 0.8898], ["N", 0.5828, 0.9019, 0.9013], ["O", 0.1155, 0.1255, 0.9156], ["N", 0.0567, 0.4707, 0.7143], ["O", 0.2187, 0.0091, 0.9529], ["O", 0.6895, 0.8284, 0.9619], ["Si", 0.9881, 0.8444, 0.6387], ["N", 0.3537, 0.3509, 0.9151], ["Si", 0.9683, 0.8323, 0.8802], ["O", 0.1547, 0.7444, 0.8305], ["O", 0.3977, 0.2456, 0.864], ["O", 0.1258, 0.0728, 0.7639], ["O", 0.1528, 0.3386, 0.6221], ["Si", 0.4742, 0.1837, 0.8442], ["Si", 0.4442, 0.0989, 0.65], ["O", 0.3543, 0.2343, 0.7936], ["O", 0.3307, 0.5901, 0.8214], ["Ta", 0.9664, 0.2848, 0.79], ["O", 0.1279, 0.2797, 0.8048], ["Si", 0.4014, 0.3802, 0.9501], ["N", 0.9608, 0.658, 0.7037], ["O", 0.8954, 0.5556, 0.754], ["O", 0.3097, 0.5347, 0.6788], ["Si", 0.9745, 0.8115, 0.7028], ["O", 0.3376, 0.7299, 0.9687], ["O", 0.9927, 0.8723, 0.6713], ["Ta", 0.3612, 0.8336, 0.7541], ["O", 0.0998, 0.8036, 0.6264], ["O", 0.5915, 0.6112, 0.7326], ["O", 0.8076, 0.3139, 0.6748], ["O", 0.11, 0.9268, 0.7212], ["N", 0.9745, 0.0032, 0.9617], ["Si", 0.4335, 0.2729, 0.8969], ["O", 0.5871, 0.7769, 0.8082], ["O", 0.3491, 0.0359, 0.8319], ["O", 0.8859, 0.1833, 0.7109], ["N", 0.4836, 0.5039, 0.7884], ["Si", 0.6818, 0.1662, 0.9462], ["O", 0.3901, 0.6862, 0.7705], ["N", 0.8674, 0.9034, 0.8715], ["O", 0.7837, 0.7138, 0.7684], ["Si", 0.5182, 0.4781, 0.7531], ["Ta", 0.9449, 0.3994, 0.9322], ["N", 0.8253, 0.3886, 0.8649], ["O", 0.8033, 0.1218, 0.8687], ["O", 0.5131, 0.9652, 0.7793], ["Si", 0.5739, 0.739, 0.8922], ["O", 0.7745, 0.3185, 0.9634], ["Si", 0.7379, 0.2192, 0.877], ["N", 0.5151, 0.5368, 0.9634], ["Si", 0.1801, 0.2889, 0.9233], ["Si", 0.0279, 0.3408, 0.638], ["O", 0.2187, 0.705, 0.6877], ["Si", 0.4481, 0.6335, 0.797], ["Si", 0.7308, 0.7634, 0.7408], ["O", 0.9903, 0.9745, 0.6237], ["O", 0.572, 0.623, 0.6581], ["Ta", 0.2185, 0.2614, 0.7717], ["N", 0.6988, 0.8879, 0.7521], ["O", 0.5985, 0.469, 0.6184], ["O", 0.3665, 0.1404, 0.6273], ["O", 0.6791, 0.9009, 0.6249], ["N", 0.7499, 0.2353, 0.914], ["N", 0.8427, 0.3074, 0.757], ["N", 0.5103, 0.0538, 0.9562], ["Si", 0.4314, 0.6378, 0.6561], ["O", 0.0724, 0.3437, 0.9158], ["O", 0.3007, 0.9675, 0.7596], ["Si", 0.7489, 0.3894, 0.7494], ["O", 0.8249, 0.6981, 0.6299], ["O", 0.1155, 0.5402, 0.8655], ["O", 0.5968, 0.4008, 0.8992], ["O", 0.1716, 0.6992, 0.7462], ["N", 0.2728, 0.7766, 0.921], ["O", 0.387, 0.6192, 0.6236], ["Si", 0.8217, 0.9822, 0.9497], ["Si", 0.8347, 0.1843, 0.6796], ["N", 0.0745, 0.508, 0.961], ["N", 0.4114, 0.633, 0.8811], ["Ta", 0.9672, 0.563, 0.8367], ["O", 0.3575, 0.9711, 0.6718], ["N", 0.7071, 0.8219, 0.8675], ["N", 0.4274, 0.2529, 0.9636], ["N", 0.4713, 0.8049, 0.6649], ["O", 0.3407, 0.8559, 0.8658], ["N", 0.6129, 0.3954, 0.7659], ["N", 0.9251, 0.5564, 0.9213], ["O", 0.7759, 0.096, 0.9623], ["O", 0.8387, 0.8176, 0.7152], ["O", 0.0461, 0.8144, 0.7743], ["O", 0.8362, 0.0121, 0.9172], ["Si", 0.3692, 0.8429, 0.6854], ["O", 0.078, 0.4824, 0.6559], ["Si", 0.3893, 0.1065, 0.9456], ["N", 0.8109, 0.667, 0.9593], ["Si", 0.2328, 0.8929, 0.8468], ["Si", 0.8982, 0.6741, 0.7781], ["O", 0.4292, 0.8788, 0.7177], ["O", 0.3609, 0.3637, 0.7429], ["Si", 0.1641, 0.5391, 0.6848], ["N", 0.8931, 0.6619, 0.8689], ["N", 0.4105, 0.1153, 0.9104], ["O", 0.0889, 0.7421, 0.9622]]}, "structure_after_r2scan": {"lattice_angstrom": [[9.567, 5.524, 0.0], [-9.567, 5.524, 0.0], [0.0, 0.0, 47.719]], "sites_fractional": [["Ga", 0.9922, 0.4827, 0.5868], ["Ga", 0.1555, 0.8239, 0.5896], ["Ga", 0.9991, 1.0, 0.5865], ["Ga", 0.1694, 0.3308, 0.5847], ["Ga", 0.3377, 0.6561, 0.5894], ["Ga", 0.3317, 0.1585, 0.5896], ["Ga", 0.502, 0.4989, 0.5882], ["Ga", 0.6686, 0.8445, 0.5881], ["Ga", 0.4986, 0.0004, 0.5881], ["Ga", 0.6595, 0.3388, 0.5855], ["Ga", 0.8293, 0.6704, 0.5878], ["Ga", 0.8416, 0.1822, 0.5859], ["N", 0.1648, 0.6572, 0.5782], ["N", 0.3276, 0.9899, 0.5758], ["N", 0.1702, 0.1623, 0.5746], ["N", 0.3377, 0.4956, 0.573], ["N", 0.4958, 0.8331, 0.5754], ["N", 0.4911, 0.326, 0.5735], ["N", 0.6654, 0.674, 0.5753], ["N", 0.8354, 0.0096, 0.5744], ["N", 0.6651, 0.1705, 0.5758], ["N", 0.8321, 0.502, 0.5761], ["N", 0.9954, 0.8291, 0.5732], ["N", 0.0072, 0.3336, 0.5698], ["Ga", 0.1672, 0.6658, 0.5348], ["Ga", 0.3321, 0.9986, 0.5342], ["Ga", 0.1677, 0.166, 0.5335], ["Ga", 0.3341, 0.4996, 0.5329], ["Ga", 0.4991, 0.833, 0.5339], ["Ga", 0.4974, 0.3321, 0.5329], ["Ga", 0.6663, 0.6679, 0.5338], ["Ga", 0.8339, 0.0013, 0.5334], ["Ga", 0.6662, 0.1665, 0.5334], ["Ga", 0.8338, 0.5013, 0.5333], ["Ga", 0.9996, 0.8328, 0.5331], ["Ga", 0.0012, 0.3333, 0.5309], ["N", 0.0, 0.5, 0.5201], ["N", 0.1667, 0.8333, 0.5201], ["N", 0.0, 0.0, 0.5201], ["N", 0.1667, 0.3333, 0.5201], ["N", 0.3333, 0.6667, 0.5201], ["N", 0.3333, 0.1667, 0.5201], ["N", 0.5, 0.5, 0.5201], ["N", 0.6667, 0.8333, 0.5201], ["N", 0.5, 0.0, 0.5201], ["N", 0.6667, 0.3333, 0.5201], ["N", 0.8333, 0.6667, 0.5201], ["N", 0.8333, 0.1667, 0.5201], ["Ga", 0.0, 0.5, 0.4791], ["Ga", 0.1667, 0.8333, 0.4791], ["Ga", 0.0, 0.0, 0.4791], ["Ga", 0.1667, 0.3333, 0.4791], ["Ga", 0.3333, 0.6667, 0.4791], ["Ga", 0.3333, 0.1667, 0.4791], ["Ga", 0.5, 0.5, 0.4791], ["Ga", 0.6667, 0.8333, 0.4791], ["Ga", 0.5, 0.0, 0.4791], ["Ga", 0.6667, 0.3333, 0.4791], ["Ga", 0.8333, 0.6667, 0.4791], ["Ga", 0.8333, 0.1667, 0.4791], ["N", 0.1667, 0.6667, 0.4657], ["N", 0.3333, 1.0, 0.4657], ["N", 0.1667, 0.1667, 0.4657], ["N", 0.3333, 0.5, 0.4657], ["N", 0.5, 0.8333, 0.4657], ["N", 0.5, 0.3333, 0.4657], ["N", 0.6667, 0.6667, 0.4657], ["N", 0.8333, 1.0, 0.4657], ["N", 0.6667, 0.1667, 0.4657], ["N", 0.8333, 0.5, 0.4657], ["N", 0.0, 0.8333, 0.4657], ["N", 1.0, 0.3333, 0.4657], ["Ga", 0.1667, 0.6667, 0.4247], ["Ga", 0.3333, 1.0, 0.4247], ["Ga", 0.1667, 0.1667, 0.4247], ["Ga", 0.3333, 0.5, 0.4247], ["Ga", 0.5, 0.8333, 0.4247], ["Ga", 0.5, 0.3333, 0.4247], ["Ga", 0.6667, 0.6667, 0.4247], ["Ga", 0.8333, 1.0, 0.4247], ["Ga", 0.6667, 0.1667, 0.4247], ["Ga", 0.8333, 0.5, 0.4247], ["Ga", 0.0, 0.8333, 0.4247], ["Ga", 1.0, 0.3333, 0.4247], ["N", 0.0, 0.5, 0.4113], ["N", 0.1667, 0.8333, 0.4113], ["N", 0.0, 0.0, 0.4113], ["N", 0.1667, 0.3333, 0.4113], ["N", 0.3333, 0.6667, 0.4113], ["N", 0.3333, 0.1667, 0.4113], ["N", 0.5, 0.5, 0.4113], ["N", 0.6667, 0.8333, 0.4113], ["N", 0.5, 0.0, 0.4113], ["N", 0.6667, 0.3333, 0.4113], ["N", 0.8333, 0.6667, 0.4113], ["N", 0.8333, 0.1667, 0.4113], ["Ga", 0.0, 0.5, 0.3703], ["Ga", 0.1667, 0.8333, 0.3703], ["Ga", 0.0, 0.0, 0.3703], ["Ga", 0.1667, 0.3333, 0.3703], ["Ga", 0.3333, 0.6667, 0.3703], ["Ga", 0.3333, 0.1667, 0.3703], ["Ga", 0.5, 0.5, 0.3703], ["Ga", 0.6667, 0.8333, 0.3703], ["Ga", 0.5, 0.0, 0.3703], ["Ga", 0.6667, 0.3333, 0.3703], ["Ga", 0.8333, 0.6667, 0.3703], ["Ga", 0.8333, 0.1667, 0.3703], ["N", 0.1667, 0.6667, 0.3569], ["N", 0.3333, 1.0, 0.3569], ["N", 0.1667, 0.1667, 0.3569], ["N", 0.3333, 0.5, 0.3569], ["N", 0.5, 0.8333, 0.3569], ["N", 0.5, 0.3333, 0.3569], ["N", 0.6667, 0.6667, 0.3569], ["N", 0.8333, 1.0, 0.3569], ["N", 0.6667, 0.1667, 0.3569], ["N", 0.8333, 0.5, 0.3569], ["N", 0.0, 0.8333, 0.3569], ["N", 1.0, 0.3333, 0.3569], ["H", 0.3333, 1.0, 0.3355], ["H", 0.1667, 0.1667, 0.3355], ["H", 0.3333, 0.5, 0.3355], ["H", 0.5, 0.8333, 0.3355], ["H", 0.6667, 0.6667, 0.3355], ["H", 0.6667, 0.1667, 0.3355], ["H", 0.8333, 0.5, 0.3355], ["H", 0.0, 0.8333, 0.3355], ["H", 1.0, 0.3333, 0.3355], ["Ga", 0.006, 0.4997, 0.9975], ["Ga", 0.1592, 0.8283, 0.0008], ["Ga", 0.0011, 0.0027, 0.0002], ["Ga", 0.1693, 0.3337, 0.9983], ["Ga", 0.3329, 0.6694, 0.0032], ["Ga", 0.3445, 0.1794, 0.0007], ["Ga", 0.5056, 0.507, 0.0027], ["Ga", 0.6671, 0.835, 0.0036], ["Ga", 0.496, 0.9987, 0.9962], ["Ga", 0.6711, 0.335, 0.0001], ["Ga", 0.8319, 0.667, 0.9996], ["Ga", 0.8263, 0.164, 0.0026], ["N", 0.1626, 0.6657, 0.015], ["N", 0.3308, 0.9996, 0.0112], ["N", 0.171, 0.17, 0.0127], ["N", 0.331, 0.4994, 0.0135], ["N", 0.5029, 0.8396, 0.0136], ["N", 0.5109, 0.3429, 0.0155], ["N", 0.6706, 0.6718, 0.0152], ["N", 0.8343, 0.0019, 0.0146], ["N", 0.6598, 0.1623, 0.014], ["N", 0.8402, 0.503, 0.0122], ["N", 0.9983, 0.835, 0.0133], ["N", 0.0, 0.3295, 0.0116], ["Ga", 0.1649, 0.6661, 0.0551], ["Ga", 0.3336, 0.9997, 0.0536], ["Ga", 0.1674, 0.1675, 0.0541], ["Ga", 0.3323, 0.4992, 0.0547], ["Ga", 0.5006, 0.8357, 0.0547], ["Ga", 0.5021, 0.3345, 0.0554], ["Ga", 0.6677, 0.667, 0.0556], ["Ga", 0.834, 0.0004, 0.0553], ["Ga", 0.6645, 0.1656, 0.0546], ["Ga", 0.8348, 0.5005, 0.0536], ["Ga", 0.9996, 0.8333, 0.0544], ["Ga", 0.0008, 0.3338, 0.054], ["N", 0.0, 0.5, 0.0678], ["N", 0.1667, 0.8333, 0.0678], ["N", 0.0, 0.0, 0.0678], ["N", 0.1667, 0.3333, 0.0678], ["N", 0.3333, 0.6667, 0.0678], ["N", 0.3333, 0.1667, 0.0678], ["N", 0.5, 0.5, 0.0678], ["N", 0.6667, 0.8333, 0.0678], ["N", 0.5, 0.0, 0.0678], ["N", 0.6667, 0.3333, 0.0678], ["N", 0.8333, 0.6667, 0.0678], ["N", 0.8333, 0.1667, 0.0678], ["Ga", 0.0, 0.5, 0.1089], ["Ga", 0.1667, 0.8333, 0.1089], ["Ga", 0.0, 0.0, 0.1089], ["Ga", 0.1667, 0.3333, 0.1089], ["Ga", 0.3333, 0.6667, 0.1089], ["Ga", 0.3333, 0.1667, 0.1089], ["Ga", 0.5, 0.5, 0.1089], ["Ga", 0.6667, 0.8333, 0.1089], ["Ga", 0.5, 0.0, 0.1089], ["Ga", 0.6667, 0.3333, 0.1089], ["Ga", 0.8333, 0.6667, 0.1089], ["Ga", 0.8333, 0.1667, 0.1089], ["N", 0.1667, 0.6667, 0.1223], ["N", 0.3333, 1.0, 0.1223], ["N", 0.1667, 0.1667, 0.1223], ["N", 0.3333, 0.5, 0.1223], ["N", 0.5, 0.8333, 0.1223], ["N", 0.5, 0.3333, 0.1223], ["N", 0.6667, 0.6667, 0.1223], ["N", 0.8333, 1.0, 0.1223], ["N", 0.6667, 0.1667, 0.1223], ["N", 0.8333, 0.5, 0.1223], ["N", 0.0, 0.8333, 0.1223], ["N", 1.0, 0.3333, 0.1223], ["Ga", 0.1667, 0.6667, 0.1633], ["Ga", 0.3333, 1.0, 0.1633], ["Ga", 0.1667, 0.1667, 0.1633], ["Ga", 0.3333, 0.5, 0.1633], ["Ga", 0.5, 0.8333, 0.1633], ["Ga", 0.5, 0.3333, 0.1633], ["Ga", 0.6667, 0.6667, 0.1633], ["Ga", 0.8333, 1.0, 0.1633], ["Ga", 0.6667, 0.1667, 0.1633], ["Ga", 0.8333, 0.5, 0.1633], ["Ga", 0.0, 0.8333, 0.1633], ["Ga", 1.0, 0.3333, 0.1633], ["N", 0.0, 0.5, 0.1767], ["N", 0.1667, 0.8333, 0.1767], ["N", 0.0, 0.0, 0.1767], ["N", 0.1667, 0.3333, 0.1767], ["N", 0.3333, 0.6667, 0.1767], ["N", 0.3333, 0.1667, 0.1767], ["N", 0.5, 0.5, 0.1767], ["N", 0.6667, 0.8333, 0.1767], ["N", 0.5, 0.0, 0.1767], ["N", 0.6667, 0.3333, 0.1767], ["N", 0.8333, 0.6667, 0.1767], ["N", 0.8333, 0.1667, 0.1767], ["Ga", 0.0, 0.5, 0.2177], ["Ga", 0.1667, 0.8333, 0.2177], ["Ga", 0.0, 0.0, 0.2177], ["Ga", 0.1667, 0.3333, 0.2177], ["Ga", 0.3333, 0.6667, 0.2177], ["Ga", 0.3333, 0.1667, 0.2177], ["Ga", 0.5, 0.5, 0.2177], ["Ga", 0.6667, 0.8333, 0.2177], ["Ga", 0.5, 0.0, 0.2177], ["Ga", 0.6667, 0.3333, 0.2177], ["Ga", 0.8333, 0.6667, 0.2177], ["Ga", 0.8333, 0.1667, 0.2177], ["N", 0.1667, 0.6667, 0.2311], ["N", 0.3333, 1.0, 0.2311], ["N", 0.1667, 0.1667, 0.2311], ["N", 0.3333, 0.5, 0.2311], ["N", 0.5, 0.8333, 0.2311], ["N", 0.5, 0.3333, 0.2311], ["N", 0.6667, 0.6667, 0.2311], ["N", 0.8333, 1.0, 0.2311], ["N", 0.6667, 0.1667, 0.2311], ["N", 0.8333, 0.5, 0.2311], ["N", 0.0, 0.8333, 0.2311], ["N", 1.0, 0.3333, 0.2311], ["H", 0.3333, 1.0, 0.2525], ["H", 0.1667, 0.1667, 0.2525], ["H", 0.3333, 0.5, 0.2525], ["H", 0.5, 0.8333, 0.2525], ["H", 0.6667, 0.6667, 0.2525], ["H", 0.6667, 0.1667, 0.2525], ["H", 0.8333, 0.5, 0.2525], ["H", 0.0, 0.8333, 0.2525], ["H", 1.0, 0.3333, 0.2525], ["Si", 0.073, 0.9914, 0.9362], ["Si", 0.6875, 0.3525, 0.6831], ["O", 0.6399, 0.6812, 0.9161], ["O", 0.689, 0.3632, 0.7169], ["O", 0.9804, 0.4263, 0.814], ["Ta", 0.4188, 0.9254, 0.9057], ["Si", 0.5067, 0.3576, 0.7959], ["Si", 0.192, 0.6756, 0.9489], ["O", 0.9011, 0.329, 0.6165], ["Si", 0.9457, 0.701, 0.9395], ["Si", 0.9596, 0.3128, 0.7325], ["N", 0.9952, 0.8397, 0.9172], ["Si", 0.767, 0.9771, 0.8845], ["Si", 0.6712, 0.5724, 0.6455], ["O", 0.9488, 0.1999, 0.6582], ["O", 0.5662, 0.3092, 0.8224], ["O", 0.2248, 0.3343, 0.9576], ["O", 0.5284, 0.033, 0.6304], ["O", 0.6877, 0.0391, 0.6727], ["O", 0.1251, 0.9201, 0.8663], ["N", 0.067, 0.2954, 0.755], ["Ta", 0.6612, 0.937, 0.7853], ["Si", 0.1406, 0.9403, 0.7536], ["Si", 0.5973, 0.9412, 0.6472], ["Si", 0.0253, 0.6036, 0.7262], ["O", 0.5419, 0.2282, 0.6698], ["O", 0.8189, 0.1026, 0.8007], ["O", 0.7133, 0.4945, 0.6683], ["Si", 0.6591, 0.6705, 0.9492], ["O", 0.5757, 0.1518, 0.8633], ["Ta", 0.2943, 0.6544, 0.8564], ["N", 0.874, 0.5997, 0.8094], ["Ta", 0.7843, 0.5014, 0.8896], ["N", 0.5761, 0.8981, 0.9013], ["O", 0.1148, 0.1212, 0.9152], ["N", 0.0514, 0.468, 0.7137], ["O", 0.2109, 0.003, 0.953], ["O", 0.6839, 0.8305, 0.9618], ["Si", 0.9859, 0.8433, 0.6389], ["N", 0.3526, 0.3492, 0.9149], ["Si", 0.9649, 0.8339, 0.88], ["O", 0.1508, 0.7457, 0.8312], ["O", 0.3902, 0.2429, 0.8636], ["O", 0.1202, 0.0696, 0.7633], ["O", 0.1464, 0.3326, 0.622], ["Si", 0.4692, 0.1829, 0.8441], ["Si", 0.4402, 0.099, 0.65], ["O", 0.3486, 0.2302, 0.7931], ["O", 0.3271, 0.5956, 0.8212], ["Ta", 0.9615, 0.2824, 0.7907], ["O", 0.1236, 0.2776, 0.8044], ["Si", 0.3983, 0.3791, 0.9497], ["N", 0.9549, 0.653, 0.7028], ["O", 0.8904, 0.5537, 0.7535], ["O", 0.3061, 0.5336, 0.6782], ["Si", 0.967, 0.8057, 0.7027], ["O", 0.3282, 0.723, 0.9678], ["O", 0.9882, 0.8704, 0.6713], ["Ta", 0.3567, 0.8305, 0.7532], ["O", 0.097, 0.8025, 0.6263], ["O", 0.584, 0.6085, 0.7325], ["O", 0.802, 0.3101, 0.6745], ["O", 0.1017, 0.9213, 0.721], ["N", 0.9694, 0.0066, 0.9615], ["Si", 0.4294, 0.2705, 0.8964], ["O", 0.5838, 0.7728, 0.8071], ["O", 0.3468, 0.034, 0.8317], ["O", 0.8809, 0.1807, 0.7112], ["N", 0.4752, 0.4998, 0.7881], ["Si", 0.6769, 0.1744, 0.9463], ["O", 0.3835, 0.6812, 0.7696], ["N", 0.8661, 0.9064, 0.871], ["O", 0.7801, 0.711, 0.7677], ["Si", 0.5113, 0.4751, 0.7528], ["Ta", 0.9573, 0.4019, 0.9268], ["N", 0.8273, 0.3909, 0.866], ["O", 0.7954, 0.1198, 0.8686], ["O", 0.507, 0.9598, 0.7785], ["Si", 0.5707, 0.7381, 0.8916], ["O", 0.7292, 0.3157, 0.9645], ["Si", 0.7342, 0.2201, 0.8774], ["N", 0.5122, 0.5361, 0.9631], ["Si", 0.1801, 0.2849, 0.9224], ["Si", 0.0223, 0.335, 0.6383], ["O", 0.212, 0.7023, 0.686], ["Si", 0.4415, 0.6311, 0.7966], ["Si", 0.7247, 0.7602, 0.7404], ["O", 0.9886, 0.9729, 0.6236], ["O", 0.5732, 0.6265, 0.6594], ["Ta", 0.213, 0.2584, 0.7712], ["N", 0.6944, 0.8862, 0.7515], ["O", 0.5938, 0.4711, 0.619], ["O", 0.363, 0.1406, 0.6271], ["O", 0.6782, 0.9061, 0.6243], ["N", 0.7488, 0.2381, 0.9141], ["N", 0.8382, 0.3056, 0.7569], ["N", 0.5015, 0.0471, 0.9545], ["Si", 0.43, 0.6364, 0.656], ["O", 0.0812, 0.3415, 0.9116], ["O", 0.2962, 0.9645, 0.7584], ["Si", 0.7437, 0.3869, 0.7495], ["O", 0.8224, 0.6972, 0.6299], ["O", 0.1132, 0.5406, 0.8654], ["O", 0.5908, 0.3983, 0.8984], ["O", 0.1669, 0.6961, 0.7452], ["N", 0.2657, 0.7726, 0.9201], ["O", 0.3944, 0.6136, 0.6229], ["Si", 0.8161, 0.9864, 0.9496], ["Si", 0.8291, 0.1808, 0.68], ["N", 0.0682, 0.4989, 0.9589], ["N", 0.4083, 0.6292, 0.8807], ["Ta", 0.9643, 0.5637, 0.8371], ["O", 0.3515, 0.9692, 0.6711], ["N", 0.7013, 0.8201, 0.8665], ["N", 0.4166, 0.2482, 0.9636], ["N", 0.4638, 0.8028, 0.6633], ["O", 0.3402, 0.8577, 0.8662], ["N", 0.6076, 0.3944, 0.7658], ["N", 0.9089, 0.553, 0.9217], ["O", 0.7688, 0.0988, 0.9628], ["O", 0.8293, 0.8096, 0.7143], ["O", 0.0424, 0.8113, 0.774], ["O", 0.8294, 0.0121, 0.9171], ["Si", 0.3624, 0.8399, 0.6845], ["O", 0.0739, 0.4784, 0.6554], ["Si", 0.3811, 0.1035, 0.9453], ["N", 0.8079, 0.6732, 0.96], ["Si", 0.2315, 0.8938, 0.8478], ["Si", 0.894, 0.6715, 0.778], ["O", 0.4239, 0.8744, 0.7166], ["O", 0.3553, 0.3596, 0.7422], ["Si", 0.159, 0.5365, 0.6845], ["N", 0.8918, 0.6642, 0.8684], ["N", 0.4046, 0.1143, 0.9102], ["O", 0.0817, 0.7352, 0.962]]}, "definitions": "The barrier for holes is the channel's valence edge less the insulator's, and that for electrons is the insulator's conduction edge less the channel's. By our own rule, the glass's valence edge passes over one filled level for every 20 anions, which in oxides usually puts it 0.2 to 0.7 eV under the highest, and with nitrogen can put it further. Its conduction edge passes over up to as many empty levels that are spread over fewer than ten atoms.", "run_times": ["r²SCAN and HSE06 on the channel's crystal (4 atoms): 11 s on 16 vCPUs (Intel Xeon).", "melt, quench and vibrations of the glass with PET-MAD, 6 runs (113 atoms): 2,374 to 2,473 s each on 4 vCPUs (AMD EPYC).", "r²SCAN relaxation of the glass in the DFT code, 6 runs (113 atoms): 120 to 765 s each on 16 vCPUs (AMD EPYC, Intel Xeon).", "levels of the glass in the DFT code, once with HSE06 and twice with dielectric-dependent PBE0, 6 runs (113 atoms): 198 to 462 s each on 16 vCPUs (AMD EPYC, Intel Xeon).", "melt and quench of the insulator on the channel with PET-MAD, 10 runs (303 atoms): 1,534 to 1,923 s each on 16 vCPUs (AMD EPYC, Intel Xeon).", "r²SCAN relaxation of the stack in the DFT code, 10 runs (393 atoms): 356 to 1,031 s each on 16 vCPUs (AMD EPYC, Intel Xeon)."]}